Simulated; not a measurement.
{"formula": "NpPt3", "space_group": "P6_3/mmc", "property": "Mössbauer parameters", "of": {"nucleus": "237Np"}, "method": {"name": "r²SCAN", "program": "dft", "known_error": "In our tests its isomer shifts missed 6 measured ones by 6 mm/s on average, of a range of 92."}, "notes": ["The parameters are for atoms at rest. They are calculated with harder PAW data than usual. Velocities are for the γ ray of 59.54 keV. The coupling is eQVzz, for the ground level's tabulated quadrupole moment Q of +3886 mb (Stone, IAEA, INDC(NDS)-0833, 2021). A site's number counts its element's sites in the structure's order.", "The isomer shift is against NpAl₂, from the density at the nucleus by a straight line that is fitted to the measured shifts of 6 sites. So few sites, of which only one is in a metal, make the known error itself unsure. The one of Np(VI) was missed by 16 mm/s when it was left out of the fit. We haven't compared this nucleus's calculated couplings with measured ones.", "Spin–orbit coupling is left out, which can move the gradients at and beside Np and Pt. In our tests it moved some heavy elements' by next to nothing, and Bi's in Bi₂Se₃ by over half.", "The gradients are those of the magnetic state, whose order, uneven filling of the orbitals or slight distortion can give a site a gradient or an asymmetry that the structure's symmetry forbids.", "The remaining notes are on the crystal's structure and ground state.", "A partly filled 5f shell has several states in r²SCAN, and a calculation can end in one that is up to 0.1 eV per atom above the lowest, with another gap and another ranking of the magnetic orders. In our tests, r²SCAN's volumes for metals with moments on uranium, plutonium or americium ran from 6% too small to 15% too large.", "The ground state's moments on neptunium are the spins alone, without the orbital moments that spin–orbit coupling brings. The real moments on neptunium, and their order, may be quite different, and in many such metals they vanish.", "DFT can miss strong correlation in the 5f bands of neptunium, so the real states at the Fermi level may be quite different.", "r²SCAN can give a metal moments that are too large, or that the real one lacks, and can choose the wrong order."], "caution": "The crystal's structure or ground state is in some doubt; see the notes after the results.", "structure": {"cell": {"a": 5.857, "c": 9.594}, "sites": [["Np", "2a", 0, 0, 0], ["Np", "2c", "1/3", "2/3", 0.25], ["Pt", "6g", 0.5, 0, 0], ["Pt", "6h", 0.827, 0.654, 0.25]], "relaxed_in": "r²SCAN", "starting_structure": "a calculated one from the Materials Project"}, "values": {"sites": {"Np1": {"isomer_shift_mm_per_s": -20, "quadrupole_coupling_mm_per_s": null}, "Np2": {"isomer_shift_mm_per_s": -22, "quadrupole_coupling_mm_per_s": null}}, "mean_isomer_shift_mm_per_s": -21}, "ground_state": {"method": "r²SCAN", "program": "dft", "energy_above_hull_meV_per_atom": 0, "magnetic_order": "ferrimagnetic", "kind_of_order_is_decided_in_this_method": false}, "notes_on_the_results": {"notes": ["At Np1 the calculation gives a quadrupole coupling eQVzz of −23.64 mm/s, from Vzz = −12.1 along c and η = 0, with Vzz in 10²¹ V/m².", "At Np2 the calculation gives a quadrupole coupling eQVzz of −12.20 mm/s, from Vzz = −6.24 along c and η = 0, with Vzz in 10²¹ V/m².", "No quadrupole coupling is given as a value, since the f shell may be partly filled, and this calculation can't be relied on for which of its orbitals are filled.", "No hyperfine field is given, since at Np it usually comes mostly from the 5f electrons' orbital moment, which needs spin–orbit coupling.", "The remaining notes are on the crystal's structure and ground state.", "The magnetic order is undecided, since the states that were compared may fill their orbitals differently.", "Spin–orbit coupling takes the ground state's density of states at the Fermi level from 0.33 to 0.42 per eV per atom."]}, "run_times": {"this_property": ["r²SCAN single point with electric field gradients, 2 runs (16 atoms, spin-polarised, 800 eV cutoff): 3.6 min (486 k-points) and 4.0 min (847 k-points) on 16 vCPUs (AMD EPYC)."]}}